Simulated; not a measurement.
{"formula": "In2Sn3S7", "space_group": "P2_1/m", "property": "orbital make-up of the electronic states", "method": {"name": "r²SCAN, with Löwdin's projections of the states", "program": "our DFT code", "known_error": "In our tests on 61 crystals, our DFT code and VASP agreed within 0.05 eV on a centre and 1 point on a share nine times in ten, but another choice of orbitals often changes a share by 10 to 60% of itself, and typically moves a centre by 0.1 eV, or by 0.3 for an early metal's d and 0.7 for a metal's p."}, "notes": ["Our DFT code projects the states on free atoms' orbitals, made orthogonal by Löwdin's method, and our own script averages over energy, so counts and shares are approximate.", "A shell's centre is the mean energy of the middle 80% of its filled states, over all its element's atoms, and its marks are the means around their 10% and 90% points. Its count includes its share of the bonds, so a formally empty shell has one too.", "Energies are from the valence-band top, and states are counted down to −17 eV. A shell may have gaps between its marks, so its centre is a mean and needn't be a level. Weight in a distant band can pull a mark far out, and the centre too.", "The shares of the highest filled and the lowest empty state are means over any states that are degenerate with them. Those within 0.3 eV can differ, since a flatter band nearby can outweigh that state.", "The rest of the states lies in shells that aren't named, such as most elements' outer s, or in no orbital, as between the atoms.", "These states are calculated without spin–orbit coupling, which would split In 5p and Sn 5p."], "structure": {"cell": {"a": 11.529, "b": 3.791, "c": 13.237, "beta": 105.67}, "sites": [["In", "2e", 0.0193, 0.25, 0.1247], ["In", "2e", 0.9717, 0.25, 0.6095], ["Sn", "2e", 0.302, 0.25, -0.0152], ["Sn", "2e", 0.3414, 0.25, 0.7202], ["Sn", "2e", 0.3894, 0.25, 0.389], ["S", "2e", 0.1053, 0.25, 0.8191], ["S", "2e", 0.1555, 0.25, 0.3275], ["S", "2e", 0.5892, 0.25, 0.734], ["S", "2e", 0.6037, 0.25, 0.1266], ["S", "2e", 0.6195, 0.25, 0.475], ["S", "2e", 0.8603, 0.25, 0.9394], ["S", "2e", 0.8833, 0.25, 0.4104]], "relaxed_in": "r²SCAN", "starting_structure": "a calculated one from the Materials Project"}, "values": {"filled_shells": {"In 5s": {"electrons_per_atom": 0.9, "centre_eV": -6.44, "lower_mark_eV": -13.3, "upper_mark_eV": -3.8}, "In 5p": {"electrons_per_atom": 1.5, "centre_eV": null, "lower_mark_eV": null, "upper_mark_eV": -2.1}, "Sn 5s": {"electrons_per_atom": 1.6, "centre_eV": -6.12, "lower_mark_eV": -10.7, "upper_mark_eV": -1.0}, "Sn 5p": {"electrons_per_atom": 1.7, "centre_eV": null, "lower_mark_eV": null, "upper_mark_eV": -1.7}, "S 3p": {"electrons_per_atom": 4.6, "centre_eV": -2.91, "lower_mark_eV": -6.0, "upper_mark_eV": -1.1}}, "shares_within_0.3_eV_of_the_valence_band_top_percent": {"S 3p": 66, "Sn 5s": 22, "Sn 5p": 8, "In 5p": 1, "the rest": 3}, "shares_within_0.3_eV_of_the_conduction_band_bottom_percent": {"S 3p": 47, "Sn 5s": 29, "Sn 5p": 13, "In 5s": 2, "In 5p": 1, "the rest": 8}, "shares_of_the_highest_filled_state_percent": {"S 3p": 68, "Sn 5s": 21, "Sn 5p": 7, "In 5s": 1, "the rest": 3}, "shares_of_the_lowest_empty_state_percent": {"S 3p": 44, "Sn 5s": 28, "Sn 5p": 16, "In 5s": 3, "In 5p": 1, "the rest": 7}}, "ground_state": {"method": "r²SCAN", "program": "our DFT code", "energy_above_hull_meV_per_atom": 41, "magnetic_order": "none"}, "notes_on_the_results": {"notes": ["Part of In 5p lies far down, among the s bands, which pull its lower mark down to −13.5 eV, and can pull its centre too, which comes out at −6.66 eV, so neither is given as a value.", "Part of Sn 5p lies far down, among the s bands, which pull its lower mark down to −13.3 eV, and can pull its centre too, which comes out at −5.24 eV, so neither is given as a value.", "The remaining notes are on the crystal's structure and ground state.", "At its size, the gap in r²SCAN is typically 20 to 40% too narrow, by our tests, and can be under half the real one."]}, "run_times": {"this_property": ["Our DFT code, r²SCAN single point with density of states (24 atoms, 72 k-points, 375-point k-mesh for the density of states): 59 s on 16 vCPUs (AMD EPYC)."]}}